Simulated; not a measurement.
{"formula": "Co3Te4", "space_group": "C2/m", "property": "electric field gradients and quadrupole couplings", "method": {"name": "r²SCAN", "program": "dft", "known_error": "In our tests on 74 crystals, none a known magnet or with a U, 83 quadrupole couplings lay typically 10% from the measured ones, but small ones can be far off, and in four salts with nearly degenerate d orbitals Fe's Mössbauer splittings were mostly 1.6 to 3 times too large."}, "notes": ["The gradients are for atoms at rest. Vzz is the tensor's principal value of largest size. A coupling is the size of eQVzz/h, for the isotope's tabulated quadrupole moment Q (Stone, IAEA, INDC(NDS)-0833, 2021). A site's number counts its element's sites in the structure's order.", "Spin–orbit coupling is left out, which can move the gradients at and beside Te. In our tests it moved some heavy elements' by next to nothing, and Bi's in Bi₂Se₃ by over half.", "The gradients are those of the magnetic state, whose order, uneven filling of the orbitals or slight distortion can give a site a gradient or an asymmetry that the structure's symmetry forbids. Where it makes a site's atoms differ, the largest is given. An NQR line leaves out the hyperfine field of that order, which would split it.", "The remaining notes are on the crystal's structure and ground state.", "r²SCAN can give a metal moments that are too large, or that the real one lacks, and can choose the wrong order.", "r²SCAN puts the magnetic metals Cr, Fe and Co too low in energy beside many of their compounds, so this crystal's energy above the hull may be too high."], "caution": "Some of these results are doubtful; see the notes after them.", "values": {"sites": {"Co1": {"Vzz_1e21_V_per_m2": -3.84, "asymmetry": 0.32, "Vzz_axis": "along b", "isotope": "59Co", "quadrupole_coupling_size_MHz": 39.0, "highest_NQR_line_MHz": 8.28}, "Co2": {"Vzz_1e21_V_per_m2": 1.21, "asymmetry": 0.85, "Vzz_axis": "towards a neighbouring Co", "isotope": "59Co", "quadrupole_coupling_size_MHz": 12.3, "highest_NQR_line_MHz": 2.43}, "Te1": {"Vzz_1e21_V_per_m2": 10.1, "asymmetry": 0.25}, "Te2": {"Vzz_1e21_V_per_m2": 7.55, "asymmetry": 0.64}}}, "structure": {"cell": {"a": 12.755, "b": 3.915, "c": 6.692, "beta": 121.33}, "sites": [["Co", "2a", 0, 0, 0], ["Co", "4i", 0.251, 0, 0.2586], ["Te", "4i", 0.133, 0, 0.4697], ["Te", "4i", 0.3687, 0, 0.0363]], "relaxed_in": "r²SCAN", "starting_structure": "a calculated one from the Alexandria database"}, "ground_state": {"method": "r²SCAN", "program": "dft", "energy_above_hull_meV_per_atom": 52, "magnetic_order": "antiferromagnetic"}, "notes_on_the_results": {"notes": ["By Löwdin's projections, Co1's d orbitals hold 7.86 electrons, and dxy + dx²−y² − (dxz + dyz)/2 − dz² is −0.17, with z along the axis of Vzz; Co2's d orbitals hold 7.99 electrons, and dxy + dx²−y² − (dxz + dyz)/2 − dz² is +0.01, with z along the axis of Vzz. These counts move charge from anions to cations, so they compare only between sites with like neighbours, and to about 0.03 electron. A positive imbalance makes Vzz more positive, but uneven p orbitals, which aren't counted, often outweigh it.", "At Te1 and Te2, a coarser mesh of k-points may change the gradient by up to a quarter, or by 0.04 × 10²¹ V/m² where it is small.", "Where the asymmetry is near 1, Vzz's sign and axis say little."]}, "run_times": {"this_property": ["r²SCAN single point with electric field gradients, 2 runs (14 atoms, spin-polarised): 50 s (324 k-points) and 98 s (640 k-points) on 16 vCPUs (AMD EPYC).", "r²SCAN single point (14 atoms, 324 k-points, spin-polarised): 35 s on 16 vCPUs (AMD EPYC).", "Together these used 49 vCPU-minutes."]}}